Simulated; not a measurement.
{"formula": "PdGeO4", "space_group": "C2/m", "property": "point defect", "of": {"defect": "Al on Ge's site"}, "method": {"name": "HSE06 supercell at one k-point, with the atoms held where r²SCAN+rVV10 left them after a search in PBEsol, and corrected for its size", "program": "VASP 6.6.1, with our DFT code for the band gap and the permittivities, and pydefect 0.10.1 for the correction"}, "notes": ["Charges from +1 to −1 were calculated, in a supercell of 72 atoms whose images lie 9.9 Å apart. There, at one mean-value k-point, away from Γ, VASP relaxed nine defect structures with PBEsol, and then, with r²SCAN+rVV10, the best at each charge that the defect held. A relaxation stops, often at its first step in the second functional, once it is predicted to gain under 4 meV more in the first or 8 meV in the second, and that gain is counted. One that runs out of steps may have up to 50 meV left. The size correction (after Kumagai and Oba) uses a static permittivity of 3.7 to 14.9 by axis.", "Each charge's spin was chosen at a k-point that splits degenerate levels, and in PBEsol unless another came close there, so a higher one may be the true one. Only the nearest neighbours are listed, so longer bonds may be left out.", "In such a compound of Pd, HSE06's gap may be too wide as well as too narrow, and the levels' depths err with it.", "The remaining notes are on the crystal's structure and ground state.", "In our tests on compounds of Rh, Ir, Pd, Pt or Au with oxygen or a halogen, the gap in r²SCAN+rVV10 was typically 30 to 50% narrower than HSE06's, which may itself be too wide."], "caution": "Some of these results are doubtful; see the notes after them.", "structure": {"cell": {"a": 8.943, "b": 2.937, "c": 5.132, "beta": 101}, "sites": [["Pd", "2a", 0, 0, 0], ["Ge", "2d", 0, 0.5, 0.5], ["O", "4i", 0.1097, 0, 0.3792], ["O", "4i", 0.3891, 0, 0.1441]], "relaxed_in": "r²SCAN+rVV10", "starting_structure": "a calculated one from the Alexandria database"}, "values": {"host_band_gap_eV": 3.11, "stable_charges": [1, 0, -1], "transition_levels": [{"charges": "+1/0", "above_valence_band_eV": 0.18, "below_conduction_band_eV": 2.93}, {"charges": "0/-1", "above_valence_band_eV": 1.03, "below_conduction_band_eV": 2.08}]}, "ground_state": {"method": "r²SCAN+rVV10", "program": "our DFT code", "energy_above_hull_meV_per_atom": 95, "magnetic_order": "none"}, "notes_on_the_results": {"notes": ["VASP then ran HSE06 on four of the defect's structures and on the perfect cell, with the atoms held. Those are the states that were stable in r²SCAN or might become so, and the hybrid hasn't tested any other charge. The valence-band top is the perfect cell's highest level, moved by r²SCAN's step from its k-point to the true top, and the gap of 3.1 eV is HSE06's by our DFT code.", "As the Fermi level rises through the gap, the defect's charge goes from +1 to 0, then −1. (+1/0) lies 0.18 eV above the valence-band top and 2.93 eV below the conduction-band bottom. (0/−1) lies 1.03 eV above the valence-band top and 2.08 eV below the conduction-band bottom.", "Counting from the valence-band top, the study from r²SCAN+rVV10's energies, in the same gap, has (+1/0) at 0.78 eV; (0/−1) at 1.24 eV.", "At a charge of −1, it has 6 O at 1.89 to 1.93 Å, where Ge had 6 O at 1.90 to 1.93 Å. At a charge of 0, with one unpaired electron and 85% of the atoms' spin on two O, it has 6 O at 1.88 to 1.96 Å, where Ge had 6 O at 1.90 to 1.93 Å. At a charge of +1, with two unpaired electrons and 81% of the atoms' spin on four O, it has 6 O at 1.89 to 1.92 Å, where Ge had 6 O at 1.90 to 1.93 Å.", "At a charge of +1, HSE06 leaves a force of 1.1 eV/Å, net of any in the perfect cell, on an atom, so that state might gain up to some tenths of an eV by relaxing."], "on_the_method": {"known_error": "Only two deep acceptors' levels were checked, which were 0.06 and 0.13 eV deeper than measured."}}, "run_times": {"this_property": ["Our DFT code, r²SCAN single point, 2 runs (6 atoms): 5 s (128 k-points) and 9 s (648 k-points) on 4 vCPUs (AMD EPYC).", "Our DFT code, r²SCAN single point with band energies, 3 runs (6 atoms, 128 k-points): from 6 s (bands at 45 k-points) to 8 s (bands at 235 k-points) on 4 vCPUs (AMD EPYC), summing to 20 s.", "Our DFT code, HSE06 single point with band energies (6 atoms, 128 k-points, bands at 4 k-points): 43 s on 16 vCPUs (AMD EPYC).", "Our DFT code, r²SCAN single point with band energies (6 atoms, 288 k-points, bands at 4 k-points): 7 s on 4 vCPUs (AMD EPYC).", "Our DFT code, r²SCAN DFPT Γ-point phonons, permittivity and Born charges with their ground state (6 atoms, 240 k-points, further k-points of its own for the field's response): 17 s on 16 vCPUs (AMD EPYC).", "pydefect, finite-size charge corrections, 19 runs: 2 to 4 s each on 4 vCPUs, summing to 50 s.", "Its runs, timed or not, include those on the perfect crystal, and the semilocal search for the defect's structures."]}}